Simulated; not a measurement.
{"formula": "AlCr2S4", "space_group": "Fd-3m", "property": "magnetic ground state among collinear orders", "method": {"name": "r²SCAN", "program": "dft", "known_error": "On metals of V to Ni other than oxides and halides in our tests, it told rightly whether a magnet has a net moment or is an antiferromagnet in 82 of 96, made strong magnets' net moments 14% too large on average, and gave moments to 13 of 22 that have no magnetic order. Its competing phases and elements may have used one too. Put on one zero, their energies agreed within 0.13 meV per atom in nine of ten, but about one magnetic run in fifty ended in another state."}, "notes": ["The moments are spins alone, and a site's is that within a sphere whose radius is about 0.4 of its atom's shortest bond.", "The polarisation is averaged over about 0.1 eV.", "Moments that are too large can reverse the polarisation's sign, as they do in iron.", "In our tests r²SCAN made most magnetic metals' net moments too large, a few by over half. A weak moment can be several times too large, and even a large one may not be real.", "Without a U, r²SCAN can turn an insulating sulfide or selenide with moments into a metal, as r²SCAN did GaV₄S₈ in our tests, though most such metals had no gap in HSE06 either."], "caution": "Some of these results are doubtful; see the notes after them.", "structure": {"origin_choice": 2, "cell": {"a": 10.044}, "sites": [["Al", "8a", 0.125, 0.125, 0.125], ["Cr", "16d", 0.5, 0.5, 0.5], ["S", "32e", 0.2563, 0.2563, 0.2563]], "relaxed_in": "r²SCAN", "starting_structure": "a calculated one from the Alexandria database"}, "values": {"magnetic_order": "ferromagnetic", "kind_of_order_is_decided_in_this_method": false, "net_moment_μB_per_formula_unit": 6.82, "magnetisation_T": 0.63, "site_moments_μB": {"Al": 0.03, "Cr": 3.08, "S": -0.05}, "spin_polarisation_at_fermi_level_percent": 85, "list_of_orders": [{"order": "parallel spins", "energy_meV_per_magnetic_atom": 0}, {"order": "spins opposed in 2/3 of the Cr–Cr pairs at 3.55 Å and 2/3 at 6.15 Å", "energy_meV_per_magnetic_atom": 2.0}, {"order": "spins opposed in half of the Cr–Cr pairs at 3.55 Å and half at 6.15 Å", "energy_meV_per_magnetic_atom": 2.5}, {"order": "spins opposed in 1/4 of the Cr–Cr pairs at 3.55 Å and half at 6.15 Å", "energy_meV_per_magnetic_atom": 44}]}, "ground_state": {"method": "r²SCAN", "program": "dft", "energy_above_hull_meV_per_atom": 28}, "notes_on_the_results": {"notes": ["By their coarse meshes of k-points, the list's energies can be several meV off.", "The magnetic order is undecided, since the lowest states are too close to rank with confidence. One of them has a net moment of 3.4 μB per formula unit, and the values are for another.", "This is the lowest state found from six collinear starts. The list's distances and energies, per Cr, are from rougher runs with fewer k-points, on the structure relaxed from parallel spins. With the two compared states relaxed and with the full k-points, the best other state lies 0.1 meV per Cr higher. The list leaves out further states, from +62 up."]}}